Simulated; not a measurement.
{"formula": "RhAsTe", "space_group": "P2_13", "property": "dielectric response", "method": {"name": "r²SCAN perturbation theory, at 0 K", "program": "dft"}, "notes": ["In our tests on crystals that have gaps under 1.5 eV and no Pb or Bi, the electronic permittivity was up to 40% off.", "The indices and the reflectance, at normal incidence, hold well below the gap and above the vibrations, and the polarisability is by Clausius and Mossotti's relation.", "Tensors have x along a and y in the plane of a and b, and a Born tensor is that of the atom at its site's listed position, with a row for each direction of the field.", "The listed frequencies are harmonic, at Γ and transverse, with each degenerate set given once. Stability away from Γ wasn't calculated.", "The static permittivity is for a cell that keeps its shape, so it leaves out any part from a piezoelectric strain.", "The values leave out spin–orbit coupling."], "caution": "Some of these results are doubtful; see the notes after them.", "values": {"static_permittivity": 26.8, "electronic_permittivity": 21.9, "ionic_permittivity": 4.87, "refractive_index": 4.68, "principal_refractive_indices": [4.68, 4.68, 4.68], "birefringence": 0.0, "reflectance_below_the_gap": 0.42, "electronic_polarisability_Å3_per_formula_unit": 12.5, "static_permittivity_tensor": [[26.8, 0, 0], [0, 26.8, 0], [0, 0, 26.8]], "electronic_permittivity_tensor": [[21.9, 0, 0], [0, 21.9, 0], [0, 0, 21.9]], "born_charges_e": [{"site": "Rh", "mean": -4.07, "tensor": [[-4.07, -0.5, -1.13], [-1.13, -4.07, -0.5], [-0.5, -1.13, -4.07]]}, {"site": "As", "mean": 2.59, "tensor": [[2.59, 0.19, 0.42], [0.42, 2.59, 0.19], [0.19, 0.42, 2.59]]}, {"site": "Te", "mean": 1.48, "tensor": [[1.48, 0.07, 0.4], [0.4, 1.48, 0.07], [0.07, 0.4, 1.48]]}], "infrared_active_frequencies_cm-1": [110, 160, 178, 190, 206, 217, 238, 245], "permittivity_that_each_adds": [0.48, 0.51, 0.48, 0.05, 0.0, 0.01, 0.13, 3.21], "other_optical_frequencies_cm-1": [105, 126, 173, 185, 221, 226], "highest_polar_longitudinal_frequency_cm-1": 264}, "structure": {"cell": {"a": 6.204}, "sites": [["Rh", "4a", 0.2608, 0.2608, 0.2608], ["As", "4a", 0.8721, 0.8721, 0.8721], ["Te", "4a", 0.6281, 0.6281, 0.6281]], "relaxed_in": "r²SCAN", "starting_structure": "a calculated one from the Alexandria database"}, "ground_state": {"method": "r²SCAN", "program": "dft", "energy_above_hull_meV_per_atom": 8, "magnetic_order": "none"}, "notes_on_the_results": {"notes": ["The k-mesh may be coarse for the vibrations. It wasn't refined further, since a small error in their forces would change the static permittivity by under 4%.", "The least direct gap is only 1.07 eV in r²SCAN, whose gaps are usually too narrow, so the electronic permittivity and the figures that grow with it may be too large. In our tests r²SCAN's ε∞ was 7% above measurement in GaAs, but 29% in Cu₂O, whose band edge has d states.", "Of the 4.87 that the ions add to the mean permittivity, 3.21 comes from the vibration at 245 cm⁻¹ (kinetic energy 48% Rh and 42% As), 0.51 from that at 160 cm⁻¹ (86% Te) and 0.48 from that at 178 cm⁻¹ (42% As, 36% Rh and 22% Te). The lowest vibration that adds 0.1 or more is at 110 cm⁻¹ (51% Te, 26% Rh and 23% As), and adds 0.48. The polar vibrations' mean frequency, weighted by what each adds and taken over inverse squares, is 192 cm⁻¹.", "The lowest optical vibration's kinetic energy is 62% Te, 21% As and 17% Rh, and the highest one's 48% Rh and 42% As.", "The remaining notes are on the crystal's structure and ground state.", "The crystal lies 8 meV per atom above another structure of this formula, one built by analogy in space group Pbca.", "Without spin–orbit coupling, a narrow gap in r²SCAN of a compound of Sb, Te, Hg or Tl can be too wide as well as too narrow."], "on_the_method": {"known_error": "In our tests against measurements, in r²SCAN, electronic permittivities over 5, in transition metals' compounds, were typically 16% too high (12 crystals), and static ones from 20 to 40 were 16% off (20, mostly measured at room temperature)."}}, "run_times": {"this_property": ["r²SCAN DFPT Γ-point phonons, permittivity and Born charges with their ground state (12 atoms, 5×5×5 k-mesh, further k-points of its own for the field's response): 92 s on 16 vCPUs (Intel Xeon)."]}}